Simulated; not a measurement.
{"formula": "Ir2PdZn9", "space_group": "P4/mmm", "property": "plasma frequency and Fermi velocity", "method": {"name": "r²SCAN", "program": "The DFT code and BoltzTraP2 26.3.1", "known_error": "In our tests on 28 metals, its plasma frequencies missed the measured ones by 13% in the median and were mostly too high, most of all in the magnets Fe and FeSn, at 1.7 and 2.6 times the measured."}, "notes": ["BoltzTraP2 interpolated the bands from 1944 irreducible k-points. The sums over the Fermi surface are at 300 K, without spin–orbit coupling. The plasma frequency is Drude's, unscreened. All electrons are taken to have one mean free path λ, which isn't calculated. Correlations that make electrons heavier are left out."], "structure": {"cell": {"a": 3.79, "c": 11.437}, "sites": [["Ir", "2g", 0, 0, 0.3372], ["Pd", "1a", 0, 0, 0], ["Zn", "1c", 0.5, 0.5, 0], ["Zn", "2e", 0, 0.5, 0.5], ["Zn", "2h", 0.5, 0.5, 0.3323], ["Zn", "4i", 0, 0.5, 0.17]], "relaxed_in": "r²SCAN", "starting_structure": "a calculated one from the Alexandria database"}, "values": {"plasma_frequency_eV": 5.66, "rms_fermi_velocity_1e5_m_per_s": 7.06, "resistivity_times_mean_free_path_1e-16_ohm_m2": 11.5, "lowest_plasma_frequency_eV": 4.74, "highest_plasma_frequency_eV": 6.07, "resistivity_times_mean_free_path_along_best_axis_1e-16_ohm_m2": 10.2, "resistivity_times_mean_free_path_along_worst_axis_1e-16_ohm_m2": 15.6}, "ground_state": {"method": "r²SCAN", "program": "dft", "energy_above_hull_meV_per_atom": 35, "magnetic_order": "none"}, "notes_on_the_results": {"notes": ["The plasma frequency is 6.07 eV in the ab plane and 4.74 along c, with a root mean square of 5.66. On their own k-mesh, these sums have 0.34 states per eV and atom at the Fermi level.", "The resistivity times λ is 10.2 × 10⁻¹⁶ Ω m² in the ab plane and 15.6 along c, with a harmonic mean of 11.5."]}, "run_times": {"this_property": ["r²SCAN single point with band energies (12 atoms, 288 k-points, bands at 56 k-points): 23 s on 4 vCPUs (AMD EPYC).", "r²SCAN single point with band energies, 9 runs (12 atoms, 288 k-points): from 13 s (bands at 126 k-points) to 30 s (bands at 972 k-points) on 16 vCPUs (AMD EPYC), summing to 3.3 min.", "BoltzTraP2, band interpolation and Boltzmann transport, 5 runs (12 atoms): from 9 s (7 bands, 56 irreducible k-points) to 43 s (8 bands, 1,944 irreducible k-points) on 4 vCPUs (AMD EPYC), summing to 86 s.", "Together these used 60 vCPU-minutes."]}}